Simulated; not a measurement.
{"formula": "CuScW2O8", "space_group": "C2/c", "property": "band gap", "method": {"name": "HSE06, without phonons or spin–orbit coupling, but for the values that name the coupling", "program": "dft", "known_error": "In our tests on nine compounds of Cu with an early transition metal, HSE06 was usually too wide, by 0.3 eV on average, and in two such oxides of Ag it was within 0.25."}, "notes": ["HSE06's band edges were sought on its k-mesh, at points where the ground state's bands lie at or near their edges, and where its own levels pointed to a narrower gap. So a place that symmetry doesn't fix is usually taken from those bands, and is only rough.", "The change that spin–orbit coupling makes to the gap is from HSE06 made self-consistent with it.", "Coordinates of k are in the reciprocal axes of the conventional cell.", "The remaining notes are on the crystal's structure and ground state.", "r²SCAN binds monovalent Cu in oxides too weakly against divalent Cu and the metal, by about 0.1 eV for each Cu atom in our test against measurement. So it makes Cu₂O unstable against CuO and Cu, though the real one is stable."], "values": {"band_gap_eV": 1.88, "gap_type": "indirect", "valence_top_at": "near k = (0.64, 0, 0.46)", "conduction_bottom_at": "near k = (0.75, 0, 0.09)", "least_direct_gap_eV": 2.04, "least_direct_gap_at": "near k = (0.72, 0, 0.19)", "band_gap_with_spin_orbit_eV": 1.85, "least_direct_gap_with_spin_orbit_eV": 2.01}, "structure": {"cell": {"a": 9.523, "b": 11.581, "c": 4.95, "beta": 91}, "sites": [["Cu", "4e", 0, 0.1609, 0.25], ["Sc", "4e", 0, 0.6629, 0.25], ["W", "8f", 0.2418, 0.0887, 0.7469], ["O", "8f", 0.1192, 0.1901, 0.6022], ["O", "8f", 0.127, 0.3196, 0.0966], ["O", "8f", 0.1436, 0.4439, 0.5654], ["O", "8f", 0.1417, 0.0501, 0.0588]], "relaxed_in": "r²SCAN", "starting_structure": "a calculated one from the Materials Project"}, "ground_state": {"method": "r²SCAN", "program": "dft", "energy_above_hull_meV_per_atom": 1, "band_gap_eV": 0.95, "band_gap_with_spin_orbit_eV": 0.93, "magnetic_order": "none"}, "run_times": {"this_property": ["HSE06 single point with band energies, 2 runs (24 atoms): 37 s (16 k-points, bands at 3 k-points) and 52 s (54 k-points, bands at 8 k-points) on 16 vCPUs (AMD EPYC).", "HSE06+SOC single point with band energies (24 atoms, 16 k-points, bands at 3 k-points): 94 s on 32 vCPUs (AMD EPYC).", "Together these used 74 vCPU-minutes."]}}